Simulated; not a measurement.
{"formula": "ScZnGe", "space_group": "P6_3/mmc", "property": "Bader charges", "method": {"name": "r²SCAN, with Bader's analysis of the density", "program": "our DFT code", "known_error": "In our tests on over 100 crystals, our DFT code's and VASP's mean charges of an element differed by 0.01 e in the median, and by about 0.3 e at most, in perchlorates, where our DFT code's match a calculation with all the electrons."}, "notes": ["Sites are numbered by element in the order of the structure's list, and are given only where an element's atoms differ by 0.05 e or more.", "A Bader charge is not an oxidation state: in a salt it's usually smaller, and in an alloy it also counts how the atoms share the space.", "Our own script averages the atoms' charges, and gives any maximum of the density on a bond between two like atoms of a non-metal or metalloid to those atoms.", "Electrons between the atoms, as in an electride, count as an atom's unless the density has a maximum there."], "structure": {"cell": {"a": 4.103, "c": 14.551}, "sites": [["Sc", "2a", 0, 0, 0], ["Sc", "2b", 0, 0, 0.25], ["Zn", "4f", "1/3", "2/3", 0.1531], ["Ge", "4f", "1/3", "2/3", 0.6108]], "relaxed_in": "r²SCAN", "starting_structure": "a calculated one, made by putting other elements into a structure from the Materials Project or the Crystallography Open Database and relaxing it with the learned potential PET-OMat"}, "values": {"mean_charges_e": {"Sc": 1.54, "Zn": -0.32, "Ge": -1.22}, "charges_of_unlike_sites_e": {"Sc1": 1.56, "Sc2": 1.51}, "mean_basin_volumes_Å3": {"Sc": 11.8, "Zn": 16.4, "Ge": 24.9}}, "ground_state": {"method": "r²SCAN", "program": "our DFT code", "energy_above_hull_meV_per_atom": 0, "magnetic_order": "none"}, "run_times": {"this_property": ["Our DFT code, r²SCAN single point with Bader charges (12 atoms, 576 k-points): 29 s on 4 vCPUs (AMD EPYC)."]}}